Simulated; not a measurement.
{"formula": "Cu3Al", "space_group": "Fm-3m", "property": "barrier to an atom's migration", "of": {"atom": "Cu", "mechanism": "vacancy", "path": "the easiest"}, "method": {"name": "r²SCAN in a supercell, on paths from nudged elastic bands in the learned potential PET-MAD", "program": "The DFT code, with UPET 0.3.1 and ASE 3.30 for the paths", "known_error": "For vacancies in eight pure metals in our tests, plain r²SCAN missed measured barriers by 0.12 eV on average."}, "notes": ["The barrier is the least energy, above the lowest form of one isolated vacancy, at which the hops that were found join into an endless path. The energy to make the vacancy, its binding to other defects, and zero-point motion are left out.", "The supercell has 64 atoms and repeats every 10.0 Å, with the crystal's lattice held. The vacancy is neutral, since the crystal is a metal.", "The potential's own values come from structures that the learned potential PET-MAD relaxed and DFT didn't. The potential was trained on r²SCAN.", "Within one search, any second potential only recalculates the energies, with no atom moved, and its figures aren't given here.", "An element's sites are numbered in the order in which the structure lists them.", "Fixed settings of the search for hops, unless a run says otherwise: BFGS relaxes the defect's forms to 0.015 eV/Å or for 150 steps, whichever comes first. A band starts with 5 to 9 images between its ends, and has springs of 1 eV/Å² and the improved tangent. FIRE moves it to 0.3 eV/Å or for 25 steps, and then, with its top image climbing and looser limits for the others, to 0.04 eV/Å or for 80 steps. A band that passes a resting place is split there. A top image that hasn't settled is then moved on its own, by BFGS. A hop is given up if its ends relax to other places, if over 0.12 eV/Å is left on its top image, or if an atom jumps over 2.2 Å between images. In a larger cell BFGS relaxes each form and saddle to 0.01 eV/Å or for 110 steps, with a saddle kept from moving along its band. Any band still running 120 minutes into the search is stopped, and so is any relaxation at 180 minutes.", "Fixed settings of DFT's correction of a hop: it takes up to 10 quasi-Newton steps, which start from the potential's force constants and move no atom over 0.2 Å. They end once the next is predicted to change the energy by under 0.02 eV, or 0.06 after the last that is allowed, and that change is added. A saddle whose first forces reach 0.15 eV/Å (rms) is also tested by a step off it, if any step is left.", "The remaining notes are on the crystal's structure and ground state.", "A real form can lie above another if it is made at high pressure or temperature. DFT can also misrank two forms, as r²SCAN puts rutile above anatase, and hcp Co above bcc."], "caution": "Some of these results are doubtful; see the notes after them.", "values": {"barrier_eV": 0.54, "path_crosses_the_crystal": "in all three directions", "hops_calculated_in_DFT": [{"between": "Cu2 and Cu1", "length_Å": 2.5, "direction": "along ⟨111⟩", "saddle_above_the_lowest_form_eV": 0.54}], "energy_above_the_lowest_form_eV": {"Cu2": 0.0, "Cu1": 0.53}, "by_the_learned_potential_alone": {"barrier_without_size_correction_eV": null, "energies_along_the_limiting_hop_without_size_correction_eV": [0.05, 0.27, 0.48, 0.46, 0.42, 0.48, 0.51, 0.53, 0.54]}}, "structure": {"cell": {"a": 5.782}, "sites": [["Cu", "4a", 0, 0, 0], ["Cu", "8c", 0.25, 0.25, 0.25], ["Al", "4b", 0.5, 0.5, 0.5]], "relaxed_in": "r²SCAN", "starting_structure": "a calculated one from the Materials Project"}, "ground_state": {"method": "r²SCAN", "program": "dft", "energy_above_hull_meV_per_atom": 17, "magnetic_order": "none"}, "notes_on_the_results": {"notes": ["As the potential relaxes it in this supercell, without DFT, the vacancy is lowest at Cu2. It is 0.51 eV higher at Cu1.", "For the lowest vacancy, the limiting saddle and the other form, DFT's energy is that of a structure which the potential relaxed and DFT didn't, since DFT's forces on it were already small. Only hops between Cu's own sites were tried, though in an alloy a path through another element's may be lower.", "The barrier isn't corrected for the strain between the defect and its periodic copies, which is often worth 0.1 eV. The potential's correction, from a cell of 256 atoms (16.4 Å), wasn't applied, since its energies, on structures that it relaxed and DFT didn't, shift there against each other by up to 0.22 eV, which is more than strain would explain, so the cell's size may matter more than usual.", "In the potential the limiting hop only rises, with no saddle, so its top is the vacancy at its upper end.", "On the potential's vacancy and saddle, r²SCAN found forces of 0.03 eV/Å (rms), so small that the energy to be gained by relaxing was only estimated.", "The potential's own barrier has no value, since the vacancy's forms shift against each other by 0.22 eV between supercells of 64 and 256 atoms. Taken as they stand, its energies give 0.54 eV in this supercell.", "The search follows a limited number of forms and hops, and can miss a lower path. Of 2 candidate hops, 1 was followed to a saddle.", "The remaining notes are on the crystal's structure and ground state.", "The crystal lies 17 meV per atom above another structure of this formula, one from the Materials Project in space group Pmmn."]}, "run_times": {"this_property": ["The learned potential PET-MAD, relaxations and nudged elastic bands for a vacancy's hops (63 atoms, at least 1 path, minima and saddles relaxed again with 255 atoms): 3.4 min on 16 vCPUs (AMD EPYC).", "The learned potential PET-MAD, finite-difference Hessian to precondition DFT's steps, 3 runs (63 atoms): 53 to 63 s each on 4 vCPUs (AMD EPYC), summing to 2.8 min.", "r²SCAN single point, 3 runs (63 atoms, 4×4×4 k-mesh): 1.9 to 2.2 min each on 16 vCPUs (AMD EPYC), summing to 6.1 min.", "Together these used 2.7 vCPU-hours."]}}